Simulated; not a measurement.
{"formula": "HfCo2Si2", "space_group": "I4/mmm", "property": "plasma frequency and Fermi velocity", "method": {"name": "r²SCAN", "program": "The DFT code and BoltzTraP2 26.3.1", "known_error": "In our tests on 28 metals, its plasma frequencies missed the measured ones by 13% in the median and were mostly too high, most of all in the magnets Fe and FeSn, at 1.7 and 2.6 times the measured."}, "notes": ["BoltzTraP2 interpolated the bands from 264 irreducible k-points. The sums over the Fermi surface are at 300 K, without spin–orbit coupling. The plasma frequency is Drude's, unscreened. All electrons are taken to have one mean free path λ, which isn't calculated. Correlations that make electrons heavier are left out."], "values": {"plasma_frequency_eV": 4.5, "rms_fermi_velocity_1e5_m_per_s": 5.05, "resistivity_times_mean_free_path_1e-16_ohm_m2": 12.8, "lowest_plasma_frequency_eV": 3.78, "highest_plasma_frequency_eV": 5.68, "resistivity_times_mean_free_path_along_best_axis_1e-16_ohm_m2": 8.5, "resistivity_times_mean_free_path_along_worst_axis_1e-16_ohm_m2": 17.2}, "structure": {"cell": {"a": 3.7, "c": 9.545}, "sites": [["Hf", "2a", 0, 0, 0], ["Co", "4d", 0, 0.5, 0.25], ["Si", "4e", 0, 0, 0.3782]], "relaxed_in": "r²SCAN", "starting_structure": "a calculated one from the Materials Project"}, "ground_state": {"method": "r²SCAN", "program": "dft", "energy_above_hull_meV_per_atom": 0, "magnetic_order": "none"}, "notes_on_the_results": {"notes": ["The plasma frequency is 3.78 eV in the ab plane and 5.68 along c, with a root mean square of 4.50.", "The resistivity times λ is 17.2 × 10⁻¹⁶ Ω m² in the ab plane and 8.50 along c, with a harmonic mean of 12.8."]}, "run_times": {"this_property": ["r²SCAN single point with band energies, 3 runs (5 atoms, 800 k-points): from 13 s (bands at 108 k-points) to 19 s (bands at 264 k-points) on 4 vCPUs (Intel Xeon), summing to 46 s.", "BoltzTraP2, band interpolation and Boltzmann transport, 2 runs (5 atoms, 4 bands): 7 s (108 irreducible k-points) and 7 s (264 irreducible k-points) on 4 vCPUs (Intel Xeon).", "Together these used 4.0 vCPU-minutes."]}}